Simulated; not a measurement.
{"material": "amorphous SiO₂/largely crystalline HfO₂ with an oxide layer of 75% Al and 25% Eu", "family": "dipole layers between amorphous silica and largely crystalline hafnia", "design": {"dopant": "Eu", "codopant": "Al", "share": 75}, "added_cations_1e14_per_cm2": {"Al": 5.44, "Eu": 1.81}, "method": "Learned potentials made this structure. NEP89 quenched the two films, and PET-MAD relaxed them, and then, with every mass set to 25 u, melted the middle of the stack at 5000 K, held it at 3200 K for 4.5 ps, cooled it to 1400 K in 9 ps and then to 100 K, and relaxed it. r²SCAN in VASP at 420 eV (PAW, Γ point, dipole correction) then relaxed it for up to 12 steps, towards 0.12 eV/Å. Atoms tagged 0 stayed where the potentials put them, and those tagged 2 moved as one body. A threshold shift is the vacuum step of a blank, which is the same stack with a layer of HfO₂, less this stack's. The learned potential is poor for open 4f shells, so it melted Y in place of Eu, and only the DFT relaxation tells the two apart. There Eu is trivalent, with its 4f electrons held in the core, so their levels are left out of the gap. Our DFT code has no PAW file of Eu, Gd or Yb with 4f in the core, so VASP calculated these cells. The undoped ones are our DFT code's.", "check_against_measurements": "This method missed its check: for six elements, differences between mean shifts were 0.32 V off, where 0.25 was allowed and predicting no change gives 0.44. That supports a large change's direction, and not its size. The other quantities are unchecked. Measured with Al alone, in other stacks: +40 mV for each 10¹⁴/cm² (Suarez-Segovia et al., IEEE Electron Device Letters), and +0.12 V for 0.56 nm of its oxide (Zheng et al., IEEE Transactions on Electron Devices, 2022). No measured shift was compared for Eu.", "limits": "There is no silicon channel, gate metal or fixed charge, and the layer was put at the interface by hand. The potentials have no explicit long-range electrostatics. PET-MAD's energies favour large dipoles more than r²SCAN's do, so it probably exaggerates differences between layers. The slab's free faces can set its gap. The melt's height is fixed by an assumed volume for each oxide, which the added thickness mostly repeats.", "note": "This is one small glass. Its step scatters from glass to glass by 0.6 to 1.2 V, depending on the layer, so only the mean of many is a prediction. A state's shares are of its weight inside VASP's PAW spheres, and another division would give other shares.", "zero_of_the_shifts": "The blank only adds HfO₂ to HfO₂, which should shift nothing, yet its vacuum step lies 0.26 ± 0.05 V from that of the stack with no layer, for an unknown cause. So the zero of these shifts is unsure by about that much, and those from the blank were mostly more negative than the measured ones.", "threshold_shift_of_all_cells_V": {"mean": 0.061, "standard_error": 0.088, "cells": 125, "mean_from_the_stack_with_no_layer": 0.329}, "r2SCAN": {"vacuum_step_hafnia_less_silica_eV": -1.24, "slab_gap_eV": 3.888, "highest_filled_state_shares": {"O": 0.86, "Si": 0.0, "Hf": 0.14, "Eu": 0.0, "Al": 0.0}, "lowest_empty_state_shares": {"O": 0.19, "Si": 0.0, "Hf": 0.81, "Eu": 0.0, "Al": 0.0}, "threshold_shift_V": 0.095, "largest_force_left_eV_per_angstrom": 0.138, "dopants": {"Al": {"effective_coordination_number": 4.01, "oxygen_bond_angstrom": 1.785, "share_of_its_oxygens_on_Si": 0.21, "share_of_its_oxygens_on_Hf": 0.74}, "Eu": {"effective_coordination_number": 3.98, "oxygen_bond_angstrom": 2.217, "share_of_its_oxygens_on_Si": 0.78, "share_of_its_oxygens_on_Hf": 0.44}}, "Si_O_Si_bridges": 42, "oxygens_on_one_Si": 12, "O_O_bonds": 0}, "structure_from_the_learned_potentials": {"cell_angstrom": [10.5, 10.5, 29.0], "elements": "O O O O O O O O O Si O O Si Si O Si Si Si O O O O O O O Si O O O O O Si O O O O O O O O O O Si Si Si O Si O O O Si O O O Si Si O O Si Si Si O Si O Si Si O O Si O Si Si O Hf O O Hf Hf Hf O O Hf Hf O O O O Hf O O O O Hf Hf Hf Hf Hf O O O O Hf Hf O O O Hf O Hf O O O Hf Hf O O Hf O O Hf O Hf O O O Hf Hf O O O O O O Hf O O O O O O O O O O Eu Al O O Al Al O O O Al Eu Al O O Al O O O O O", "tags": "01101110110101000101001000100111001000011100110111111101000100000100111121112212122111121122111111222112222212221121222222121221111122122212111111111111111111111111", "positions_angstrom": [[2.528, 2.356, 7.961], [2.322, 8.872, 13.679], [9.259, 0.832, 10.45], [9.384, 2.866, 5.688], [2.899, 1.774, 12.633], [3.523, 3.722, 14.384], [2.211, 7.725, 11.238], [5.701, 1.542, 8.346], [4.05, 1.86, 10.323], [2.28, 8.569, 9.797], [9.777, 0.232, 5.958], [7.875, 7.727, 12.705], [1.121, 2.605, 8.735], [8.135, 1.851, 11.084], [4.651, 5.591, 5.418], [5.046, 5.304, 8.573], [5.757, 1.38, 6.734], [9.964, 9.957, 9.923], [10.267, 6.33, 7.774], [0.493, 8.643, 16.571], [6.161, 8.542, 8.076], [0.676, 4.146, 8.578], [6.315, 8.209, 10.669], [8.3, 8.687, 6.406], [2.06, 7.514, 8.559], [2.782, 2.344, 6.342], [0.032, 7.674, 12.926], [6.246, 7.569, 5.633], [6.214, 5.723, 7.541], [9.437, 8.833, 10.94], [1.143, 9.742, 9.866], [8.598, 4.792, 11.166], [2.756, 3.814, 5.655], [6.211, 10.37, 6.259], [6.587, 1.673, 10.644], [10.495, 1.789, 7.894], [9.468, 9.701, 8.412], [2.093, 6.323, 6.249], [4.251, 1.66, 6.12], [3.877, 8.996, 9.62], [1.425, 2.172, 10.28], [7.222, 5.664, 11.195], [6.706, 8.83, 6.579], [8.045, 3.649, 6.275], [1.627, 7.713, 12.861], [3.656, 0.354, 19.898], [3.29, 5.213, 6.237], [9.166, 9.884, 13.436], [8.468, 3.318, 10.496], [4.735, 6.59, 9.524], [3.336, 2.159, 14.159], [5.458, 3.984, 9.462], [2.211, 6.239, 13.278], [9.259, 4.606, 12.592], [1.117, 7.121, 7.288], [5.967, 1.389, 15.806], [1.428, 1.684, 5.694], [7.371, 4.934, 5.446], [9.78, 4.975, 8.54], [2.804, 2.475, 11.146], [6.162, 5.963, 5.936], [6.855, 2.518, 6.298], [9.676, 9.382, 6.842], [8.59, 4.231, 7.715], [10.389, 1.69, 6.262], [5.305, 8.194, 9.421], [3.717, 4.89, 7.767], [0.492, 8.458, 6.596], [6.691, 7.075, 11.838], [9.466, 5.536, 10.013], [5.449, 2.333, 9.709], [9.237, 8.575, 12.54], [3.554, 9.198, 23.582], [7.75, 4.046, 17.043], [5.345, 0.962, 17.247], [6.688, 2.805, 15.874], [1.805, 2.797, 23.151], [1.806, 8.046, 23.149], [10.453, 9.592, 18.116], [7.057, 6.757, 23.518], [1.655, 6.501, 18.202], [3.554, 5.382, 22.051], [5.306, 8.045, 23.15], [8.097, 1.85, 12.687], [3.133, 8.562, 16.837], [1.583, 3.947, 16.874], [5.205, 3.432, 19.103], [0.059, 0.132, 22.05], [1.633, 9.124, 19.156], [4.452, 7.323, 18.82], [0.053, 3.948, 23.575], [5.304, 9.512, 21.762], [1.647, 4.329, 18.878], [1.814, 1.152, 19.449], [9.15, 1.931, 19.101], [2.074, 5.015, 14.983], [4.839, 7.362, 16.801], [6.828, 0.242, 19.775], [0.056, 6.758, 23.518], [3.557, 1.508, 23.524], [1.806, 4.262, 21.76], [5.302, 5.348, 19.225], [5.205, 1.507, 19.254], [8.808, 9.516, 21.758], [1.808, 1.535, 21.57], [8.809, 6.787, 21.564], [8.805, 2.795, 23.144], [0.056, 9.2, 23.575], [0.572, 2.318, 16.093], [7.053, 3.946, 23.571], [5.302, 1.533, 21.564], [7.057, 1.506, 23.515], [8.906, 6.47, 19.41], [2.594, 7.477, 19.583], [5.305, 6.784, 21.566], [7.627, 3.115, 18.86], [5.304, 2.796, 23.145], [8.805, 4.265, 21.756], [8.811, 1.536, 21.562], [0.055, 5.381, 22.049], [1.808, 6.784, 21.566], [7.056, 0.13, 22.049], [7.143, 5.683, 19.935], [3.556, 3.949, 23.577], [0.053, 5.484, 19.931], [7.055, 5.382, 22.049], [3.556, 0.131, 22.055], [10.428, 0.348, 19.959], [0.938, 0.878, 17.559], [3.248, 6.262, 16.059], [8.717, 0.268, 17.885], [3.282, 5.344, 19.912], [1.808, 9.51, 21.758], [8.807, 8.048, 23.146], [6.552, 8.754, 17.424], [3.555, 6.757, 23.521], [0.056, 1.507, 23.521], [5.303, 4.263, 21.755], [5.328, 8.567, 15.221], [7.056, 9.198, 23.575], [8.664, 4.772, 15.266], [7.107, 0.252, 15.2], [8.872, 8.432, 18.998], [9.482, 2.908, 17.261], [3.694, 5.915, 11.669], [7.529, 9.62, 18.579], [8.301, 7.787, 15.484], [0.573, 6.314, 15.616], [9.436, 3.714, 14.057], [9.285, 6.405, 15.826], [5.36, 6.718, 12.629], [2.857, 2.712, 18.925], [4.736, 1.308, 14.65], [7.028, 8.914, 15.68], [3.407, 9.832, 15.178], [1.722, 7.371, 16.6], [5.928, 5.584, 17.334], [0.673, 3.682, 14.447], [8.459, 0.815, 14.032], [2.978, 4.046, 11.264], [0.402, 2.856, 19.52], [9.47, 1.998, 14.809], [8.84, 5.834, 17.533], [2.269, 1.391, 15.14]]}, "structure_after_r2SCAN": {"cell_angstrom": [10.5, 10.5, 29.0], "elements": "O O O O O O O O O Si O O Si Si O Si Si Si O O O O O O O Si O O O O O Si O O O O O O O O O O Si Si Si O Si O O O Si O O O Si Si O O Si Si Si O Si O Si Si O O Si O Si Si O Hf O O Hf Hf Hf O O Hf Hf O O O O Hf O O O O Hf Hf Hf Hf Hf O O O O Hf Hf O O O Hf O Hf O O O Hf Hf O O Hf O O Hf O Hf O O O Hf Hf O O O O O O Hf O O O O O O O O O O Eu Al O O Al Al O O O Al Eu Al O O Al O O O O O", "tags": "01101110110101000101001000100111001000011100110111111101000100000100111121112212122111121122111111222112222212221121222222121221111122122212111111111111111111111111", "positions_angstrom": [[2.528, 2.356, 7.961], [2.322, 9.286, 13.427], [9.316, 0.989, 10.356], [9.384, 2.866, 5.688], [2.978, 2.06, 12.659], [3.535, 4.285, 14.093], [2.19, 7.798, 11.207], [5.701, 1.542, 8.346], [4.089, 1.877, 10.355], [2.282, 8.605, 9.756], [9.777, 0.232, 5.958], [7.89, 7.919, 12.722], [1.121, 2.605, 8.735], [8.185, 1.973, 11.031], [4.651, 5.591, 5.418], [5.046, 5.304, 8.573], [5.757, 1.38, 6.734], [9.986, 10.067, 9.893], [10.267, 6.33, 7.774], [0.534, 9.142, 16.562], [6.161, 8.542, 8.076], [0.676, 4.146, 8.578], [6.281, 8.309, 10.684], [8.3, 8.687, 6.406], [2.06, 7.514, 8.559], [2.782, 2.344, 6.342], [0.038, 7.944, 12.971], [6.246, 7.569, 5.633], [6.214, 5.723, 7.541], [9.424, 9.049, 10.993], [1.154, 9.794, 9.811], [8.598, 4.934, 11.147], [2.756, 3.814, 5.655], [6.211, 10.37, 6.259], [6.645, 1.723, 10.61], [10.495, 1.789, 7.894], [9.468, 9.701, 8.412], [2.093, 6.323, 6.249], [4.251, 1.66, 6.12], [3.873, 9.025, 9.573], [1.446, 2.171, 10.281], [7.238, 5.822, 11.208], [6.706, 8.83, 6.579], [8.045, 3.649, 6.275], [1.626, 8.009, 12.795], [3.851, 1.012, 19.849], [3.29, 5.213, 6.237], [9.128, 10.131, 13.492], [8.46, 3.462, 10.473], [4.766, 6.601, 9.532], [3.414, 2.682, 14.112], [5.49, 3.988, 9.447], [2.215, 6.61, 13.392], [9.283, 4.792, 12.567], [1.117, 7.121, 7.288], [6.083, 1.92, 15.782], [1.428, 1.684, 5.694], [7.371, 4.934, 5.446], [9.78, 4.975, 8.54], [2.833, 2.578, 11.088], [6.162, 5.963, 5.936], [6.855, 2.518, 6.298], [9.676, 9.382, 6.842], [8.59, 4.231, 7.715], [10.389, 1.69, 6.262], [5.298, 8.206, 9.418], [3.717, 4.89, 7.767], [0.492, 8.458, 6.596], [6.712, 7.228, 11.872], [9.48, 5.625, 9.984], [5.475, 2.35, 9.701], [9.221, 8.816, 12.593], [3.701, 9.782, 23.524], [7.814, 4.507, 17.07], [5.499, 1.55, 17.25], [6.826, 3.333, 15.808], [1.952, 3.381, 23.094], [1.953, 8.63, 23.092], [10.6, 10.13, 18.104], [7.204, 7.341, 23.46], [1.748, 7.071, 18.189], [3.702, 5.966, 21.993], [5.453, 8.629, 23.092], [8.149, 2.011, 12.623], [3.198, 9.083, 16.601], [1.657, 4.426, 16.903], [5.282, 4.106, 18.969], [0.206, 0.716, 21.993], [1.812, 9.696, 19.076], [4.516, 7.929, 18.734], [0.2, 4.531, 23.517], [5.451, 10.096, 21.704], [1.738, 4.885, 18.888], [1.995, 1.737, 19.409], [9.259, 2.4, 19.138], [2.129, 5.468, 15.112], [4.915, 7.902, 16.731], [7.017, 0.761, 19.772], [0.203, 7.342, 23.46], [3.704, 2.091, 23.466], [1.953, 4.845, 21.702], [5.405, 5.99, 19.192], [5.48, 2.181, 19.209], [8.955, 10.1, 21.7], [1.955, 2.119, 21.512], [8.956, 7.371, 21.506], [8.952, 3.379, 23.087], [0.203, 9.783, 23.518], [0.632, 2.806, 16.127], [7.2, 4.53, 23.513], [5.449, 2.117, 21.506], [7.204, 2.09, 23.457], [9.026, 7.027, 19.379], [2.7, 8.038, 19.558], [5.452, 7.368, 21.508], [7.535, 3.291, 18.782], [5.451, 3.38, 23.087], [8.952, 4.848, 21.699], [8.958, 2.12, 21.504], [0.202, 5.965, 21.992], [1.955, 7.367, 21.509], [7.203, 0.714, 21.991], [7.292, 6.173, 19.874], [3.703, 4.532, 23.52], [0.177, 6.069, 19.906], [7.202, 5.965, 21.992], [3.703, 0.714, 21.998], [10.589, 0.885, 19.926], [1.063, 1.414, 17.553], [3.349, 6.71, 16.102], [8.876, 0.79, 17.864], [3.405, 5.95, 19.886], [1.955, 10.094, 21.7], [8.954, 8.632, 23.088], [6.65, 9.313, 17.386], [3.702, 7.34, 23.464], [0.203, 2.09, 23.464], [5.45, 4.846, 21.698], [5.461, 9.036, 15.13], [7.203, 9.781, 23.517], [8.739, 5.23, 15.298], [7.185, 0.738, 15.206], [9.0, 8.966, 18.955], [9.535, 3.433, 17.298], [3.701, 5.921, 11.902], [7.656, 10.159, 18.533], [8.376, 8.23, 15.498], [0.651, 6.784, 15.662], [9.504, 4.137, 14.122], [9.355, 6.859, 15.852], [5.427, 6.866, 12.728], [2.959, 3.339, 18.94], [4.844, 1.902, 14.632], [7.134, 9.396, 15.653], [3.514, 10.291, 14.865], [1.791, 7.905, 16.573], [6.026, 6.197, 17.304], [0.721, 4.168, 14.528], [8.573, 1.16, 14.04], [2.965, 4.155, 11.024], [0.483, 3.414, 19.49], [9.56, 2.398, 14.797], [8.919, 6.288, 17.552], [2.375, 1.986, 15.167]]}, "run_times": ["melt and quench of 2 cells with the learned potential PET-MAD, 64 runs (164 atoms): 3,118 to 6,490 s each on 4 vCPUs (AMD EPYC).", "r²SCAN relaxation in VASP, 128 runs (164 atoms): 824 to 10,440 s each on 16 vCPUs (AMD EPYC, Intel Xeon).", "HSE06 single point in VASP, 4 runs (164 atoms): 1,146 to 2,116 s each on 16 vCPUs (AMD EPYC)."]}